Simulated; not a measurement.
{"formula": "BaCr(PO4)2", "space_group": "P-3", "property": "orbital make-up of the electronic states", "method": {"name": "r²SCAN+U (U = 1 eV on Cr), with Löwdin's projections of the states", "program": "our DFT code", "known_error": "In our tests on eleven compounds of Cr to Ni, VASP's U, which acts on other orbitals than our DFT code's, gave the d states 1 to 9 points more of the valence edge, in one made the lowest empty state another band's, and moved the d states' centre up by up to 0.4 eV and the anion's p down by up to 0.6 in the five where those were compared, while another choice of orbitals often changes a share by 10 to 60% of itself."}, "notes": ["Our DFT code projects the states on free atoms' orbitals, made orthogonal by Löwdin's method, and our own script averages over energy, so counts and shares are approximate.", "A shell's centre is the mean energy of the middle 80% of its filled states, over all its element's atoms, and its marks are the means around their 10% and 90% points. Its count includes its share of the bonds, so a formally empty shell has one too.", "What a shell has below the lowest energy that is counted, as in the 2s bands of N, O and F, is left out, so its count can be short.", "Energies are from the valence-band top, and states are counted down to −12 eV, or −17 for Ba 5p. A shell may have gaps between its marks, so its centre is a mean and needn't be a level. Weight in a distant band can pull a mark far out, and the centre too.", "The U lowers the filled states of the shell that it acts on and raises the empty ones, so these figures depend on its size.", "The shares of the highest filled and the lowest empty state are means over any states that are degenerate with them. Those within 0.3 eV can differ, since a flatter band nearby can outweigh that state.", "The rest of the states lies in shells that aren't named, such as most elements' outer s, or in no orbital, as between the atoms. Most metals' empty p shells aren't projected on, so their neighbours' counts and shares take in part of that weight.", "The empty d shell of Ba is projected on for the shares, and not for the counts.", "The d shell of Ba is wide enough to take in part of the neighbours' states, so its weight in the filled states can be too high.", "These states are calculated without spin–orbit coupling, which would split Ba 5p.", "The remaining notes are on the crystal's structure and ground state.", "r²SCAN+U can choose the wrong magnetic order, or give one to a crystal that really has none."], "caution": "The crystal's structure or ground state is in some doubt; see the notes after the results.", "structure": {"cell": {"a": 4.84, "c": 7.595}, "sites": [["Ba", "1a", 0, 0, 0], ["Cr", "1b", 0, 0, 0.5], ["P", "2d", "1/3", "2/3", 0.2868], ["O", "2d", "1/3", "2/3", 0.087], ["O", "6g", 0.0607, 0.3406, 0.3506]], "relaxed_in": "r²SCAN+U (U = 1 eV on Cr)", "starting_structure": "a calculated one from the Alexandria database"}, "values": {"filled_shells": {"Ba 5p": {"electrons_per_atom": 6.0, "centre_eV": -10.46, "lower_mark_eV": -10.6, "upper_mark_eV": -9.7}, "Cr 3d": {"electrons_per_atom": 3.9, "centre_eV": -3.25, "lower_mark_eV": -6.9, "upper_mark_eV": -0.4}, "P 3p": {"electrons_per_atom": 1.0, "centre_eV": -5.25, "lower_mark_eV": -6.7, "upper_mark_eV": -2.4}, "O 2p": {"electrons_per_atom": 5.0, "centre_eV": -3.03, "lower_mark_eV": -6.7, "upper_mark_eV": -0.8}}, "shares_within_0.3_eV_of_the_valence_band_top_percent": {"O 2p": 65, "Cr 3d": 31, "Ba 5d": 1, "the rest": 3}, "shares_within_0.3_eV_of_the_conduction_band_bottom_percent": {"Cr 3d": 60, "O 2p": 34, "P 3p": 2, "Ba 5d": 1, "the rest": 3}, "shares_of_the_highest_filled_state_percent": {"O 2p": 60, "Cr 3d": 36, "the rest": 4}, "shares_of_the_lowest_empty_state_percent": {"Cr 3d": 65, "O 2p": 27, "P 3p": 3, "the rest": 4}, "other_spins_edge_below_the_valence_band_top_eV": 0.44, "other_spins_edge_above_the_conduction_band_bottom_eV": 1.97, "top_and_bottom_have_opposite_spins": false}, "ground_state": {"method": "r²SCAN+U", "program": "our DFT code", "energy_above_hull_meV_per_atom": 16, "magnetic_order": "ferromagnetic", "kind_of_order_is_decided_in_this_method": false}, "notes_on_the_results": {"notes": ["The highest energy at which Ba 5p holds most of the states is −10.32 eV, and the next band begins 1.45 eV above that.", "The remaining notes are on the crystal's structure and ground state.", "Another structure of this formula, one from OQMD in space group C2/m, lies 9 meV per atom below the crystal.", "The magnetic order is undecided, since the lowest states are too close to rank with confidence.", "The electrons with a U may settle in several states, and this is the lowest that a search found in this cell.", "In our tests on oxides of tetravalent or pentavalent Cr, so narrow a gap in r²SCAN with a U was typically a quarter of HSE06's. So it may be several times too narrow, though the only one that we could set against measurement was too wide."]}, "run_times": {"this_property": ["Our DFT code, r²SCAN+U single point with density of states, 2 runs (12 atoms, 196 k-points, 1,352-point k-mesh for the density of states, spin-polarised): 28 to 37 s each on 16 vCPUs (AMD EPYC).", "Of these, the runs added for the analysis of the shells (methods run: r²SCAN+U) used 7.5 vCPU-minutes.", "Of these, the runs added for the analysis of the band edges (methods run: r²SCAN+U) used 9.9 vCPU-minutes.", "A calculation may also rest on runs that weren't added for it."]}}